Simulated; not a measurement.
{"formula": "YInSe3", "space_group": "R3m", "property": "band gap under pressure", "method": {"name": "r²SCAN+rVV10, from cells of slightly less and more volume with the shape and atoms relaxed, at 0 K", "program": "dft", "known_error": "In our tests of r²SCAN on nine mostly stiff crystals without moments, the gap's dE/d ln V was on average 1.0 eV from the measured one and its dE/dP 7 meV per GPa, though a soft crystal's error per GPa can be many times that."}, "notes": ["Its molecules, chains or layers are only weakly bound to one another, so the modulus, and any slope per GPa, is rough."], "caution": "The crystal's structure or ground state is in some doubt; see the notes after the results.", "structure": {"cell": {"a": 4.14, "c": 29.108}, "sites": [["Y", "3a", 0, 0, 0], ["In", "3a", 0, 0, 0.4784], ["Se", "3a", 0, 0, 0.1835], ["Se", "3a", 0, 0, 0.3912], ["Se", "3a", 0, 0, 0.6182]], "relaxed_in": "r²SCAN+rVV10", "starting_structure": "a calculated one from the Alexandria database"}, "values": {"gap_slope_with_pressure_meV_per_GPa": 114, "gap_slope_with_log_volume_eV": -4.02, "least_direct_gap_slope_with_log_volume_eV": -4.02, "hydrostatic_bulk_modulus_GPa": 35.4}, "ground_state": {"method": "r²SCAN+rVV10", "program": "dft", "energy_above_hull_meV_per_atom": 27, "band_gap_eV": 1.05, "magnetic_order": "none"}, "notes_on_the_results": {"notes": ["With 2% less and more volume (steps of 0.02 in ln V), and the shape and atoms relaxed, the pressure changes by +0.78 and −0.63 GPa, which is a bulk modulus of 35.4 GPa. Each 1% of volume changes a by 0.24% and c by 0.53%.", "The r²SCAN+rVV10 gap changes by +83 meV when squeezed and by −78 meV when stretched, so dE/d ln V is −4.02 eV and dE/dP is 113.8 meV per GPa.", "The gap stays direct, so the least direct gap has nearly the same slope.", "The remaining notes are on the crystal's structure and ground state.", "At its size, the gap in r²SCAN+rVV10 is typically 20 to 40% too narrow, by our tests, and can be under half the real one."]}, "run_times": {"this_property": ["r²SCAN+rVV10 relaxation in a fixed cell, 7 runs (5 atoms, 338 k-points): from 7 s (1 step) to 20 s (4 steps) on 16 vCPUs, summing to 84 s.", "r²SCAN+rVV10 single point with band energies, 3 runs (5 atoms): from 10 s (100 k-points, bands at 34 k-points) to 15 s (100 k-points, bands at 30 k-points) on 4 vCPUs (Intel Xeon), summing to 37 s.", "Together these used 25 vCPU-minutes."]}}